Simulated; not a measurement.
{"formula": "SbOSe", "space_group": "C2", "property": "orbital make-up of the electronic states", "method": {"name": "r²SCAN+rVV10, with Löwdin's projections of the states", "program": "our DFT code", "known_error": "In our tests on 61 crystals, our DFT code and VASP agreed within 0.05 eV on a centre and 1 point on a share nine times in ten, but another choice of orbitals often changes a share by 10 to 60% of itself, and typically moves a centre by 0.1 eV, or by 0.3 for an early metal's d and 0.7 for a metal's p."}, "notes": ["Our DFT code projects the states on free atoms' orbitals, made orthogonal by Löwdin's method, and our own script averages over energy, so counts and shares are approximate.", "A shell's centre is the mean energy of the middle 80% of its filled states, over all its element's atoms, and its marks are the means around their 10% and 90% points. Its count includes its share of the bonds, so a formally empty shell has one too.", "What a shell has below the lowest energy that is counted, as in the 2s bands of N, O and F, is left out, so its count can be short.", "Energies are from the valence-band top, and states are counted down to −12 eV, or −17 for Sb 5s. A shell may have gaps between its marks, so its centre is a mean and needn't be a level. Weight in a distant band can pull a mark far out, and the centre too.", "The shares of the highest filled and the lowest empty state are means over any states that are degenerate with them. Those within 0.3 eV can differ, since a flatter band nearby can outweigh that state.", "The rest of the states lies in shells that aren't named, such as most elements' outer s, or in no orbital, as between the atoms.", "These states are calculated without spin–orbit coupling, which would split Sb 5p and Se 4p."], "caution": "The crystal's structure or ground state is in some doubt; see the notes after the results.", "structure": {"cell": {"a": 14.984, "b": 3.969, "c": 4.316, "beta": 98.02}, "sites": [["Sb", "4c", 0.1641, 0, 0.3285], ["O", "4c", 0.2494, 0.8895, 0.7155], ["Se", "4c", 0.07, 0.417, 0.6622]], "relaxed_in": "r²SCAN+rVV10", "starting_structure": "a calculated one from the Alexandria database"}, "values": {"filled_shells": {"Sb 5s": {"electrons_per_atom": 1.7, "centre_eV": -7.76, "lower_mark_eV": -10.6, "upper_mark_eV": -1.8}, "Sb 5p": {"electrons_per_atom": 1.7, "centre_eV": -4.29, "lower_mark_eV": -6.2, "upper_mark_eV": -1.4}, "O 2p": {"electrons_per_atom": 5.0, "centre_eV": -4.26, "lower_mark_eV": -7.8, "upper_mark_eV": -2.2}, "Se 4p": {"electrons_per_atom": 4.2, "centre_eV": -3.1, "lower_mark_eV": -5.9, "upper_mark_eV": -0.9}}, "shares_within_0.3_eV_of_the_valence_band_top_percent": {"Se 4p": 56, "O 2p": 16, "Sb 5p": 14, "Sb 5s": 11, "the rest": 3}, "shares_within_0.3_eV_of_the_conduction_band_bottom_percent": {"Se 4p": 43, "Sb 5p": 38, "O 2p": 4, "Sb 5s": 2, "the rest": 13}, "shares_of_the_highest_filled_state_percent": {"Se 4p": 53, "O 2p": 19, "Sb 5s": 13, "Sb 5p": 13, "the rest": 3}, "shares_of_the_lowest_empty_state_percent": {"Sb 5p": 61, "Se 4p": 21, "O 2p": 4, "Sb 5s": 1, "the rest": 14}}, "ground_state": {"method": "r²SCAN+rVV10", "program": "our DFT code", "energy_above_hull_meV_per_atom": 116, "magnetic_order": "none"}, "notes_on_the_results": {"notes": ["The remaining notes are on the crystal's structure and ground state.", "At its size, the gap in r²SCAN+rVV10 is typically 20 to 40% too narrow, by our tests, and can be under half the real one."]}, "run_times": {"this_property": ["Our DFT code, r²SCAN+rVV10 single point with density of states (6 atoms, 294 k-points, 2,925-point k-mesh for the density of states): 46 s on 16 vCPUs (AMD EPYC)."]}}